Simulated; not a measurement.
{"formula": "LaInO3", "space_group": "Pnma", "property": "a U for most anions' p and metals' d shells, and the gap", "method": {"name": "ACBN0, starting from the crystal as relaxed in r²SCAN", "program": "Octopus 16.4; Quantum ESPRESSO 7.5", "run_in": "PBEsol+U by ACBN0", "as_run": ["Octopus calculated a U, less its J, for each shell below, from its own orbitals and occupations by ACBN0, self-consistently in PBEsol, without spin or spin–orbit coupling and with no atom moved."], "by_quantity": ["band gap: PBEsol with ACBN0's U's"], "in_general": "ACBN0 gives most anions' p shells and most metals' filled or filling d shells a U, from their Hartree–Fock energy, self-consistently in PBEsol without spin–orbit coupling. Its orbitals aren't orthogonalised, which can change gaps by 1 eV. A magnet starts from its ground state's order, and its orbitals' states aren't searched. On 67 crystals, four magnetic, our tests missed measured gaps by 0.5 eV on average, and by up to 2.4. Octopus calculates the U's and the bands, and Quantum ESPRESSO checks the gap with the same U's. Our own scripts read the gaps from them."}, "notes": ["Octopus calculated a U, less its J, for each shell below, from its own orbitals and occupations by ACBN0, self-consistently in PBEsol, without spin or spin–orbit coupling and with no atom moved.", "The band edges were sought on the k-mesh, and at the ground state's own edges and nearest valleys."], "values": {"band_gap_by_ACBN0_in_eV": 4.83, "mean_U_of_the_most_electronegative_anion's_p_shell_by_ACBN0_in_eV": 7.7}, "structure": {"cell": {"a": 5.95, "b": 8.251, "c": 5.735}, "sites": [["La", "4c", 0.0533, 0.25, 0.4845], ["In", "4a", 0, 0, 0], ["O", "4c", 0.4552, 0.25, 0.6129], ["O", "8d", 0.1983, 0.5597, 0.696]], "relaxed_in": "r²SCAN", "starting_structure": "a measured one from the Crystallography Open Database"}, "notes_on_the_results": {"notes": ["Hubbard U: In 4d 7.36, O1 2p 7.58 and O2 2p 7.74 eV. No other shell gets one. A state counts towards a U by its share on that shell, so the U is smaller, often by half, where the shell's band mixes with another.", "Band gap: those U's give 4.83 eV (Quantum ESPRESSO, which checks it, gives 4.88 eV). It is direct. In plain PBEsol, on the same structure, the gap is 2.82 eV."]}, "run_times": {"this_calculation": ["Octopus, PBEsol ACBN0 self-consistent DFT+U ground state with a second run without U (20 atoms, 32 k-points, 34×36×50 real-space grid): 24 min on 16 vCPUs (AMD EPYC)."]}}